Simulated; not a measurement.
{"formula": "Ag13In2", "space_group": "P-1", "property": "Bader charges", "method": {"name": "r²SCAN, with Bader's analysis of the density", "program": "our DFT code", "known_error": "In our tests on over 100 crystals, our DFT code's and VASP's mean charges of an element differed by 0.01 e in the median, and by about 0.3 e at most, in perchlorates, where our DFT code's match a calculation with all the electrons."}, "notes": ["Sites are numbered by element in the order of the structure's list, and are given only where an element's atoms differ by 0.05 e or more.", "A Bader charge is not an oxidation state: in a salt it's usually smaller, and in an alloy it also counts how the atoms share the space.", "Our own script averages the atoms' charges, and gives any maximum of the density on a bond between two like atoms of a non-metal or metalloid to those atoms.", "Electrons between the atoms, as in an electride, count as an atom's unless the density has a maximum there."], "structure": {"cell": {"a": 5.079, "b": 7.205, "c": 7.777, "alpha": 108.52, "beta": 96.31, "gamma": 89.59}, "sites": [["Ag", "1a", 0, 0, 0], ["Ag", "2i", 0.1361, 0.2683, 0.8023], ["Ag", "2i", 0.2011, 0.4035, 0.1953], ["Ag", "2i", 0.271, 0.5331, 0.6028], ["Ag", "2i", 0.334, 0.6661, 0.0007], ["Ag", "2i", 0.3968, 0.7981, 0.3989], ["Ag", "2i", 0.4656, 0.9335, 0.8039], ["In", "2i", 0.072, 0.1408, 0.3952]], "relaxed_in": "r²SCAN", "starting_structure": "a calculated one from the Alexandria database"}, "values": {"mean_charges_e": {"Ag": -0.06, "In": 0.4}, "charges_of_unlike_sites_e": {"Ag1": -0.08, "Ag2": -0.07, "Ag3": -0.04, "Ag4": -0.07, "Ag5": 0.0, "Ag6": -0.11, "Ag7": -0.07}, "mean_basin_volumes_Å3": {"Ag": 17.8, "In": 18.4}}, "ground_state": {"method": "r²SCAN", "program": "our DFT code", "energy_above_hull_meV_per_atom": 8, "magnetic_order": "none"}, "run_times": {"this_property": ["Our DFT code, r²SCAN single point with Bader charges (15 atoms, 350 k-points): 37 s on 16 vCPUs (AMD EPYC)."]}}